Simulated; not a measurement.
{"material": "amorphous Al₀.₈Sm₀.₂O₁.₀₉N₀.₂₇ on GaN", "family": "amorphous insulators on GaN and silicon carbide", "design": {"channel": "GaN", "host": "Al", "guest": "Sm", "share": 0.2, "nitrogen": 0.2}, "what": "band alignment of amorphous Al₀.₈Sm₀.₂O₁.₀₉N₀.₂₇ on GaN(0001)", "method": "The line-up is the mean of 10 stacks in r²SCAN, and the insulator's edges are the median of 6 vibrating cells in dielectric-dependent PBE0. All were quenched with the learned potential PET-MAD. The channel's edges are HSE06's, with spin–orbit coupling. The code is our DFT code, but for the channel's lattice and spin–orbit shift and the permittivity, which are VASP's. The interfaces are abrupt, with no interlayer. A stack has a gap if r²SCAN gives it over 0.3 eV at its one k-point. The others are averaged in, and the barriers are unsound if they are the majority. VASP is version 6.6.1, in our patched build r9 for the channel, and our patched build r10 for the permittivity. Stacks and cells of the glass are tested by their structures, with limits of our own, and those that fail are left out of the means. A stack fails if no chain of bonds leads through its insulator, if it holds a molecule of N₂, or if it partly crystallised. A cell of the glass fails for either of the last two reasons, and also counts as partly crystallised if neighbouring cations' bond-order vectors q₆ overlap by over 0.5 on average. One with a bond between two anions is also run in r²SCAN on 2×2×2 k-points, and fails unless it has a gap of at least 0.5 eV there. Any that fail several tests are counted under only one. The method's own check against measurements was made without these tests. PET-MAD gives forces in two ways, as the gradient of its energy and by a quicker direct prediction, which needn't agree with it. The glass alone was quenched with the gradient. The stacks, and the glasses in the method's own check against measurements, were quenched with the direct forces. On average, the middles of the stacks' films are 97% as dense as the glass. The optical permittivity is from r²SCAN in VASP.", "check_against_measurements": {"summary": "Barriers for holes were compared with 18 photoemission values from three groups, mostly of simple oxides on GaN. A change of insulator within one group's values was 0.63 eV off, against 1.03 eV for predicting no change, but among the metal oxides alone it was hardly better than predicting no change. Barriers for electrons failed the same check (1.6 eV off, no better than no change), and oxynitrides, the interface's own dipole and the other properties are unchecked.", "properties": {"barrier for holes": {"bar": "missed, with an error in a change of 0.63 eV, where 0.5 was allowed and predicting no change gives 1.03", "least_change_taken_as_resolved": "0.65 eV"}}, "failed": {"barrier for electrons": "an error in a change of 1.63 eV, against a bar of 0.50 and 1.60 for predicting no change"}}, "known_limit": "Against 12 measured cases on GaN and SiC, ten of this method's conduction edges were within about 0.8 eV, as often high as low. MgO's was about 3 eV too low, and that of an oxide of Al and Ti 1.5 eV too high. So a change in the barrier for electrons between insulators was no better than predicting none. Where our DFT code holds a lanthanide's 4f shell in the core, it uses pslibrary's PAW files with an added f projector. That projector was set by agreement with VASP, so a repeat in VASP isn't wholly independent.", "caveats": ["The learned potential treated Sm as Y. DFT has Sm with its 4f shell in the core, so the edges leave out any 4f levels.", "By our own rule, a cell is partly crystallised if its cations' strongest Bragg peak is over half a perfect crystal's. Glassy ones have 0.15 to 0.4 of it, and some lie between.", "The hybrid's gaps of these glasses can miss those of real films by about 2 eV either way. Silica's is 9.9 eV against a measured 8.9 (Afanas'ev and Stesmans, 2000), and MgO's barriers on GaN are 2.3 eV for holes and 0.1 for electrons, against a measured 1.2 and 2.8 (Supardan and colleagues, 2019)."], "against_photoemission": "This very pair wasn't compared. In the check's Al₂O₃ on GaN, the insulator's conduction edge over the channel's valence edge is 0.13 eV above the median of 3 series of measurements (whose values span 0.8 eV), and the barrier for holes is within 0.1 eV of the median of 2 series of measurements (whose values span 0.8 eV). Nitrogen moves the valence edge, and this design may miss by another amount.", "percent_of_stacks_with_a_gap": 100.0, "channel_gap_ev": 3.154, "values": {"electron_barrier_ev": 1.774, "hole_barrier_ev": 0.407, "insulator_gap_ev": 5.336, "density_g_cm3": 4.091, "optical_permittivity": 3.31}, "standard_errors_of_sampling": {"electron_barrier_ev": 0.119, "hole_barrier_ev": 0.145, "insulator_gap_ev": 0.061, "density_g_cm3": 0.041, "optical_permittivity": 0.036}, "tests_of_the_structures": {"stacks": {"calculated": 10, "passed": 10}, "cells_of_the_glass": {"calculated": 6, "passed": 6}}, "definitions": "The barrier for holes is the channel's valence edge less the insulator's, and that for electrons is the insulator's conduction edge less the channel's. By our own rule, the glass's valence edge passes over one filled level for every 20 anions, which in oxides usually puts it 0.2 to 0.7 eV under the highest, and with nitrogen can put it further. Its conduction edge passes over up to as many empty levels that are spread over fewer than ten atoms.", "run_times": ["r²SCAN and HSE06 on the channel's crystal in our DFT code (4 atoms): 11 s on 16 vCPUs (Intel Xeon).", "melt and quench of the insulator on the channel with PET-MAD, 10 runs (306 atoms): 788 to 1,403 s each on 16 vCPUs (AMD EPYC, Intel Xeon).", "r²SCAN relaxation of the stack in our DFT code, 10 runs (396 atoms): 362 to 858 s each on 16 vCPUs (AMD EPYC, Intel Xeon).", "melt, quench and vibrations of the glass with PET-MAD, on its energy's gradient, 6 runs (118 atoms): 3,315 to 3,789 s each on 4 vCPUs (AMD EPYC).", "r²SCAN relaxation of the glass in our DFT code, 6 runs (118 atoms): 130 to 317 s each on 16 vCPUs (AMD EPYC, Intel Xeon).", "levels of the glass in our DFT code, once with HSE06 and twice with dielectric-dependent PBE0, 6 runs (118 atoms): 250 to 308 s each on 16 vCPUs (AMD EPYC, Intel Xeon)."]}